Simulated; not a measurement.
{"series": "Binding of L, with a charge of −2, to give Cr(III) with 1 × L, at a net charge of +1", "what_changes": "the ligand L", "about": "These values are gathered from the members' own records, and the series may have further members that aren't given here. A pair of members is compared in the methods that have both. The methods disagree on it if two put it in opposite orders, each by more than any stated margin, and it's otherwise too close to tell if one is within that margin. Signs are counted likewise. A percentage is null where the mean size is within the margin. Agreement between methods doesn't show that they're right.", "quantities": [{"quantity": "log₁₀ K of binding, with 12 outer waters", "methods_and_checks": ["Single points in def2-TZVPD and SMD water, with any CCSD(T) in a local approximation (DLPNO) and near its basis limit, on B3LYP-D4's structures and vibrations of the lowest forms that a learned potential proposed, at 25 °C. Any CCSD(T) has ωB97M-V's outer waters. All methods share their arrangements, which scatter by about 6 kJ/mol a solute, so small differences between members may be chance. Against 553 binding constants that were measured, or follow from measured constants, ωB97M-V's values with 12 outer waters were 2.5 powers of ten off on average (50% of their mean size), with a mean error of +1.8. The other methods' average misses were: PBE0-D3(BJ) 3.3, r²SCAN-D4 2.9, CCSD(T) 2.5 (on 131). Between like-charged cases that differ only in the ion or the ligand, the 2741 changes were off by 67% of their measured mean size, and 92% of the 1754 of a power of ten or more had the right sign. Within one oxidation state, the 2708 changes were off by 67% of their measured mean size, and 92% of the 1736 of a power of ten or more had the right sign. The check of ωB97M-V, whose marks were 2 powers of ten, 50% and 85%, was missed."], "members": [{"member": "1-hydroxyethane-1,1-diphosphonate, as C₂H₆O₇P₂²⁻", "note": "[Cr(H₂O)₆]³⁺ + C₂H₆O₇P₂²⁻ ⇌ [Cr(C₂H₆O₇P₂)(H₂O)₄]⁺ + 2 H₂O.", "ωB97M-V": 9.9, "PBE0-D3(BJ)": 11.2, "r²SCAN-D4": 9.3}, {"member": "L-tartrate, as C₄H₄O₆²⁻", "note": "[Cr(H₂O)₆]³⁺ + C₄H₄O₆²⁻ ⇌ [Cr(C₄H₄O₆)(H₂O)₄]⁺ + 2 H₂O.", "ωB97M-V": 8.6, "PBE0-D3(BJ)": 10.4, "r²SCAN-D4": 10.0}, {"member": "catecholate, as C₆H₄O₂²⁻", "note": "[Cr(H₂O)₆]³⁺ + C₆H₄O₂²⁻ ⇌ [Cr(C₆H₄O₂)(H₂O)₄]⁺ + 2 H₂O.", "ωB97M-V": 22.7, "PBE0-D3(BJ)": 22.1, "r²SCAN-D4": 20.8}, {"member": "malonate, as C₃H₂O₄²⁻", "note": "[Cr(H₂O)₆]³⁺ + C₃H₂O₄²⁻ ⇌ [Cr(C₃H₂O₄)(H₂O)₄]⁺ + 2 H₂O.", "ωB97M-V": 13.6, "PBE0-D3(BJ)": 15.3, "r²SCAN-D4": 14.9}, {"member": "oxalate, as C₂O₄²⁻", "note": "[Cr(H₂O)₆]³⁺ + C₂O₄²⁻ ⇌ [Cr(C₂O₄)(H₂O)₄]⁺ + 2 H₂O.", "ωB97M-V": 11.2, "PBE0-D3(BJ)": 12.0, "r²SCAN-D4": 11.3}, {"member": "phosphate, as HPO₄²⁻", "note": "[Cr(H₂O)₆]³⁺ + HPO₄²⁻ ⇌ [Cr(HPO₄)(H₂O)₅]⁺ + H₂O.", "ωB97M-V": 9.6, "PBE0-D3(BJ)": 10.6, "r²SCAN-D4": 9.8}, {"member": "sulfate, as SO₄²⁻", "note": "[Cr(H₂O)₆]³⁺ + SO₄²⁻ ⇌ [Cr(SO₄)(H₂O)₅]⁺ + H₂O. Its record lists a doubt.", "ωB97M-V": 6.5, "PBE0-D3(BJ)": 7.8, "r²SCAN-D4": 7.0}], "agreement": {"margin": 0.5, "all methods": {"on_each_member's_sign": {"agree": 7, "disagree": 0}, "on_each_pair's_order": {"agree": 18, "disagree": 1, "too_close_to_tell": 2}}, "PBE0-D3(BJ) against ωB97M-V": {"on_each_member's_sign": {"agree": 7, "disagree": 0}, "on_each_pair's_order": {"agree": 19, "disagree": 0, "too_close_to_tell": 2}, "mean_difference": 1.04, "mean_absolute_difference_as_percent_of_the_mean_size": 10.4, "mean_absolute_difference_in_changes_between_members_as_percent_of_their_mean_size": 15.4}, "r²SCAN-D4 against ωB97M-V": {"on_each_member's_sign": {"agree": 7, "disagree": 0}, "on_each_pair's_order": {"agree": 18, "disagree": 1, "too_close_to_tell": 2}, "mean_difference": 0.143, "mean_absolute_difference_as_percent_of_the_mean_size": 7.3, "mean_absolute_difference_in_changes_between_members_as_percent_of_their_mean_size": 23.4}}}, {"quantity": "log₁₀ K of binding, with no outer waters", "methods_and_checks": ["Single points in def2-TZVPD and SMD water, with any CCSD(T) in a local approximation (DLPNO) and near its basis limit, on B3LYP-D4's structures and vibrations of the lowest forms that a learned potential proposed, at 25 °C. Each species' form was chosen by ωB97M-V, allowing for outer waters, and so needn't be its lowest without them, or in another method. Against 553 binding constants that were measured, or follow from measured constants, ωB97M-V's values with no outer waters were 9.3 powers of ten off on average (185% of their mean size), with a mean error of +9.3. The other methods' average misses were: PBE0-D3(BJ) 10.0, r²SCAN-D4 10.1, LC-ωPBE-D3(BJ) 10.4, CCSD(T) 9.1 (on 188). Between like-charged cases that differ only in the ion or the ligand, the 2741 changes were off by 121% of their measured mean size, and 93% of the 1754 of a power of ten or more had the right sign. Within one oxidation state, the 2708 changes were off by 120% of their measured mean size, and 93% of the 1736 of a power of ten or more had the right sign. The check of ωB97M-V, whose marks were 2 powers of ten, 50% and 85%, was missed."], "members": [{"member": "1-hydroxyethane-1,1-diphosphonate, as C₂H₆O₇P₂²⁻", "note": "[Cr(H₂O)₆]³⁺ + C₂H₆O₇P₂²⁻ ⇌ [Cr(C₂H₆O₇P₂)(H₂O)₄]⁺ + 2 H₂O.", "ωB97M-V": 26.3, "PBE0-D3(BJ)": 28.0, "r²SCAN-D4": 26.9, "LC-ωPBE-D3(BJ)": 28.0}, {"member": "L-tartrate, as C₄H₄O₆²⁻", "note": "[Cr(H₂O)₆]³⁺ + C₄H₄O₆²⁻ ⇌ [Cr(C₄H₄O₆)(H₂O)₄]⁺ + 2 H₂O.", "ωB97M-V": 22.1, "PBE0-D3(BJ)": 23.3, "r²SCAN-D4": 23.9, "LC-ωPBE-D3(BJ)": 22.7}, {"member": "catecholate, as C₆H₄O₂²⁻", "note": "[Cr(H₂O)₆]³⁺ + C₆H₄O₂²⁻ ⇌ [Cr(C₆H₄O₂)(H₂O)₄]⁺ + 2 H₂O.", "ωB97M-V": 46.1, "PBE0-D3(BJ)": 46.2, "r²SCAN-D4": 46.5, "LC-ωPBE-D3(BJ)": 47.2}, {"member": "malonate, as C₃H₂O₄²⁻", "note": "[Cr(H₂O)₆]³⁺ + C₃H₂O₄²⁻ ⇌ [Cr(C₃H₂O₄)(H₂O)₄]⁺ + 2 H₂O.", "ωB97M-V": 27.4, "PBE0-D3(BJ)": 28.3, "r²SCAN-D4": 28.9, "LC-ωPBE-D3(BJ)": 28.0}, {"member": "oxalate, as C₂O₄²⁻", "note": "[Cr(H₂O)₆]³⁺ + C₂O₄²⁻ ⇌ [Cr(C₂O₄)(H₂O)₄]⁺ + 2 H₂O.", "ωB97M-V": 26.1, "PBE0-D3(BJ)": 26.5, "r²SCAN-D4": 27.5, "LC-ωPBE-D3(BJ)": 26.5}, {"member": "phosphate, as HPO₄²⁻", "note": "[Cr(H₂O)₆]³⁺ + HPO₄²⁻ ⇌ [Cr(HPO₄)(H₂O)₅]⁺ + H₂O.", "ωB97M-V": 25.4, "PBE0-D3(BJ)": 27.3, "r²SCAN-D4": 27.9, "LC-ωPBE-D3(BJ)": 26.1}, {"member": "sulfate, as SO₄²⁻", "note": "[Cr(H₂O)₆]³⁺ + SO₄²⁻ ⇌ [Cr(SO₄)(H₂O)₅]⁺ + H₂O. Its record lists a doubt.", "ωB97M-V": 18.6, "PBE0-D3(BJ)": 20.3, "r²SCAN-D4": 21.2, "LC-ωPBE-D3(BJ)": 18.9}], "agreement": {"margin": 0.5, "all methods": {"on_each_member's_sign": {"agree": 7, "disagree": 0}, "on_each_pair's_order": {"agree": 17, "disagree": 3, "too_close_to_tell": 1}}, "PBE0-D3(BJ) against ωB97M-V": {"on_each_member's_sign": {"agree": 7, "disagree": 0}, "on_each_pair's_order": {"agree": 18, "disagree": 1, "too_close_to_tell": 2}, "mean_difference": 1.13, "mean_absolute_difference_as_percent_of_the_mean_size": 4.1, "mean_absolute_difference_in_changes_between_members_as_percent_of_their_mean_size": 9.4}, "r²SCAN-D4 against ωB97M-V": {"on_each_member's_sign": {"agree": 7, "disagree": 0}, "on_each_pair's_order": {"agree": 18, "disagree": 1, "too_close_to_tell": 2}, "mean_difference": 1.54, "mean_absolute_difference_as_percent_of_the_mean_size": 5.6, "mean_absolute_difference_in_changes_between_members_as_percent_of_their_mean_size": 11.5}, "LC-ωPBE-D3(BJ) against ωB97M-V": {"on_each_member's_sign": {"agree": 7, "disagree": 0}, "on_each_pair's_order": {"agree": 18, "disagree": 0, "too_close_to_tell": 3}, "mean_difference": 0.771, "mean_absolute_difference_as_percent_of_the_mean_size": 2.8, "mean_absolute_difference_in_changes_between_members_as_percent_of_their_mean_size": 6.1}}}, {"quantity": "the product's shortest bond from the centre to that ligand, in Å", "methods_and_checks": ["B3LYP-D4 in C-PCM water, with no outer waters. Each species' form was chosen by ωB97M-V, allowing for outer waters, and so needn't be its lowest without them, or in another method."], "members": [{"member": "1-hydroxyethane-1,1-diphosphonate, as C₂H₆O₇P₂²⁻", "note": "In [Cr(C₂H₆O₇P₂)(H₂O)₄]⁺.", "B3LYP-D4": 1.915}, {"member": "L-tartrate, as C₄H₄O₆²⁻", "note": "In [Cr(C₄H₄O₆)(H₂O)₄]⁺.", "B3LYP-D4": 1.871}, {"member": "catecholate, as C₆H₄O₂²⁻", "note": "In [Cr(C₆H₄O₂)(H₂O)₄]⁺.", "B3LYP-D4": 1.899}, {"member": "malonate, as C₃H₂O₄²⁻", "note": "In [Cr(C₃H₂O₄)(H₂O)₄]⁺.", "B3LYP-D4": 1.906}, {"member": "oxalate, as C₂O₄²⁻", "note": "In [Cr(C₂O₄)(H₂O)₄]⁺.", "B3LYP-D4": 1.93}, {"member": "phosphate, as HPO₄²⁻", "note": "In [Cr(HPO₄)(H₂O)₅]⁺.", "B3LYP-D4": 1.901}, {"member": "sulfate, as SO₄²⁻", "note": "In [Cr(SO₄)(H₂O)₅]⁺.", "B3LYP-D4": 1.924}]}]}